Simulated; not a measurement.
{"formula": "CaLa2Rh4Sb3", "space_group": "P-4m2", "property": "relaxed structure and formation energy", "method": {"name": "r²SCAN", "program": "dft", "known_error": "On compounds other than oxides and halides in our tests, it missed measured formation enthalpies by 0.06 eV per atom and volumes by 1.6% on average. Its competing phases and elements may have used any of our builds. Put on one zero, their energies agreed within 0.13 meV per atom in nine of ten, but about one magnetic run in fifty ended in another state."}, "notes": ["A learned potential took the relaxation's first steps, and DFT finished it. No distortion of lower symmetry was looked for, except any that an order of spins or orbitals brings, so the crystal may be unstable against one.", "The values with spin–orbit coupling rest on a further run, with no atom moved and the spins started along c. All the others leave it out.", "The hull is built from a list of measured and predicted phases of these elements, in the same method. Most of those were relaxed by a learned potential and then loosely by DFT, which in a few left the potential's cell as it was.", "In our tests the cohesive energies of 22 transition metals missed by 0.4 eV per atom on average, and a compound carries its elements' errors in proportion.", "The states at the Fermi level are averaged over about 0.1 eV.", "A label such as Rh1 counts that element's sites, in the structure's order.", "Our list of phases has no other structure of this formula, so none was compared."], "caution": "Some of these results are doubtful; see the notes after them.", "values": {"formation_energy_eV_per_atom": -0.915, "energy_above_hull_meV_per_atom": 38, "cohesive_energy_eV_per_atom": 4.85, "band_gap_eV": 0.0, "states_at_fermi_level_per_eV_per_atom": 0.51, "unenhanced_sommerfeld_coefficient_mJ_per_K2_per_mol_of_atoms": 1.2, "density_g_per_cm3": 8.22, "volume_Å3_per_atom": 22.12, "magnetic_order": "ferromagnetic", "kind_of_order_is_decided_in_this_method": false, "net_moment_μB_per_formula_unit": 0.52, "formation_energy_with_spin_orbit_eV_per_atom": -0.911, "band_gap_with_spin_orbit_eV": 0.0, "states_at_fermi_level_with_spin_orbit_per_eV_per_atom": 0.52, "dimensions_of_bonding": 3, "is_polar": false, "nearest_neighbours_Å": {"Rh–Sb": 2.55, "Ca–Rh": 2.76, "La–Sb": 3.37}, "neighbours": {"Ca": "4 Rh at 2.76 Å, 4 Sb at 3.13 Å and 4 La at 3.70 Å [distorted cuboctahedron]", "La": "6 Sb (4 at 3.37 and 2 at 3.70 Å), 8 Rh (4 at 3.39 and 4 at 3.47 Å) and 2 Ca at 3.70 Å [1 more Sb at 4.11 Å]", "Rh1 and Rh2": "4 Sb at 2.64 Å, 4 Rh at 3.13 Å and 4 La at 3.47 Å", "Rh3": "3 Sb (1 at 2.55 and 2 at 2.76 Å), 2 Ca at 2.76 Å and 4 La at 3.39 Å", "Sb1": "4 Rh at 2.76 Å, 4 Ca at 3.13 Å and 4 La at 3.70 Å [distorted cuboctahedron]", "Sb2": "5 Rh (1 at 2.55 and 4 at 2.64 Å) and 4 La at 3.37 Å"}, "lowest_mixture_of_other_formulas": [{"formula": "LaRhSb", "space_group": "Pnma", "share_of_atoms": 0.483, "formation_energy_eV_per_atom": -1.1, "structure_is_from": "the Materials Project"}, {"formula": "Ca4Rh7Sb6", "space_group": "Im-3m", "share_of_atoms": 0.37, "formation_energy_eV_per_atom": -0.829, "structure_is_from": "Alexandria"}, {"formula": "LaRh2", "space_group": "Fd-3m", "share_of_atoms": 0.117, "formation_energy_eV_per_atom": -0.731, "structure_is_from": "the Materials Project"}, {"formula": "Ca3Rh2Sb2", "space_group": "Pbcm", "share_of_atoms": 0.03, "formation_energy_eV_per_atom": -0.971, "structure_is_from": "Alexandria"}], "energy_above_that_mixture_meV_per_atom": 38}, "structure": {"cell": {"a": 4.43, "c": 11.274}, "sites": [["Ca", "1a", 0, 0, 0], ["La", "2g", 0, 0.5, 0.2628], ["Rh", "1c", 0.5, 0.5, 0.5], ["Rh", "1d", 0, 0, 0.5], ["Rh", "2g", 0, 0.5, 0.8534], ["Sb", "1b", 0.5, 0.5, 0], ["Sb", "2g", 0, 0.5, 0.6269]], "relaxed_in": "r²SCAN", "before_relaxation": {"source": "a calculated one from the Alexandria database", "space_group": "P-4m2", "cell": {"a": 4.409, "c": 11.532}, "sites": [["Ca", "1a", 0, 0, 0], ["La", "2g", 0, 0.5, 0.2622], ["Rh", "1c", 0.5, 0.5, 0.5], ["Rh", "1d", 0, 0, 0.5], ["Rh", "2g", 0, 0.5, 0.8501], ["Sb", "1b", 0.5, 0.5, 0], ["Sb", "2g", 0, 0.5, 0.6275]]}}, "notes_on_the_results": {"notes": ["Another state ties with parallel spins, which are shown by convention.", "The formation energy is relative to fcc Ca, double hcp La, fcc Rh and rhombohedral Sb.", "The magnetic order is undecided, since the lowest states are too close to rank with confidence. DFT often gives a metal weak moments that the real one lacks, so this one's may not be real."]}, "run_times": {"relaxation_and_ground_state": ["The learned potential PET-MAD, first guess at the structure, which DFT may not use (10 atoms): 19 s on 4 vCPUs (AMD EPYC).", "r²SCAN single point, 7 runs: from 12 s (10 atoms, 144 k-points, light settings) to 92 s (20 atoms, 72 k-points, spin-polarised, light settings) on 4 vCPUs (AMD EPYC), summing to 5.0 min.", "r²SCAN single point, 8 runs (spin-polarised): from 24 s (10 atoms, 512 k-points) to 54 s (40 atoms, 36 k-points, light settings) on 16 vCPUs (AMD EPYC), summing to 5.6 min.", "r²SCAN relaxation (10 atoms, 196 k-points, spin-polarised, 9 steps): 52 s on 16 vCPUs (AMD EPYC).", "r²SCAN single point with band energies (10 atoms, 512 k-points, bands at 121 k-points, spin-polarised): 36 s on 16 vCPUs (AMD EPYC).", "r²SCAN single point with density of states (10 atoms, 147 k-points, 1,176-point k-mesh for the density of states, spin-polarised): 25 s on 16 vCPUs (AMD EPYC).", "r²SCAN+SOC single point with density of states (10 atoms, 147 k-points, 1,176-point k-mesh for the density of states): 68 s on 16 vCPUs (AMD EPYC).", "Together these used 2.7 vCPU-hours."]}}